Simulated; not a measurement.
{"formula": "C6H9N7O3", "space_group": "P-1", "property": "effective masses", "method": {"name": "r²SCAN+rVV10 without spin–orbit coupling or phonons, as the bare bands' conductivity masses, averaged over each edge's carriers at 300 K", "program": "The DFT code and BoltzTraP2 26.3.1"}, "notes": ["A carrier's mass is the harmonic mean over directions.", "The distance to the next band is the least at one k-point, among the states within 0.1 eV of the edge.", "Coordinates of k are in the reciprocal axes of the conventional cell.", "The remaining notes are on the crystal's structure and ground state.", "In a crystal of molecules, the gap in r²SCAN+rVV10 was typically 35 to 45% narrower than by G₀W₀ in our tests."], "structure": {"cell": {"a": 5.056, "b": 8.803, "c": 10.191, "alpha": 86.82, "beta": 82.25, "gamma": 86.02}, "sites": [["C", "2i", 0.0544, 0.2833, 0.0006], ["C", "2i", 0.2346, 0.0655, 0.343], ["C", "2i", 0.2906, 0.2702, 0.7528], ["C", "2i", 0.3832, 0.3675, 0.8474], ["C", "2i", 0.4083, 0.1675, 0.402], ["C", "2i", 0.4163, 0.2687, 0.6115], ["H", "2i", 0.0361, 0.1202, 0.3383], ["H", "2i", 0.0931, 0.6268, 0.7301], ["H", "2i", 0.1616, 0.5978, 0.5808], ["H", "2i", 0.2108, 0.9582, 0.4007], ["H", "2i", 0.3235, 0.042, 0.2422], ["H", "2i", 0.3047, 0.5485, 0.2778], ["H", "2i", 0.3567, 0.4825, 0.1151], ["H", "2i", 0.4134, 0.2806, 0.3527], ["H", "2i", 0.3875, 0.8819, 0.5979], ["O", "2i", 0.0578, 0.5602, 0.6617], ["O", "2i", 0.2915, 0.1846, 0.54], ["O", "2i", 0.3851, 0.6628, 0.4289], ["N", "2i", 0.0155, 0.8109, 0.0893], ["N", "2i", 0.113, 0.7362, 0.8883], ["N", "2i", 0.0945, 0.1812, 0.7862], ["N", "2i", 0.2278, 0.8889, 0.0329], ["N", "2i", 0.2545, 0.3739, 0.9709], ["N", "2i", 0.2788, 0.842, 0.9139], ["N", "2i", 0.4083, 0.5497, 0.1853]], "relaxed_in": "r²SCAN+rVV10", "starting_structure": "a measured one from the Crystallography Open Database"}, "values": {"electron_mass_mₑ": 11, "electron_masses_by_direction_mₑ": {"at 30° from the normal to the bc plane": 5.9, "at 17° from c": 16, "at 16° from [1−10]": 21}, "electron_density_of_states_mass_mₑ": 9.7, "effective_density_of_conduction_states_at_300_K_per_cm3": 7.6e+20, "conduction_bottom_at": "near k = (0.42, 0.25, −0.17)", "distance_to_the_next_conduction_band_eV": 0.08, "hole_mass_mₑ": 4.0, "hole_masses_by_direction_mₑ": {"at 12° from a": 1.8, "at 12° from the normal to the ac plane": 5.9, "at 3° from the normal to the ab plane": 42}, "hole_density_of_states_mass_mₑ": 4.5, "effective_density_of_valence_states_at_300_K_per_cm3": 2.4e+20, "valence_top_at": "zone-boundary point k = (0, 0.5, 0.5)", "distance_to_the_next_valence_band_eV": 0.02}, "ground_state": {"method": "r²SCAN+rVV10", "program": "dft", "energy_above_hull_meV_per_atom": 277, "magnetic_order": "none"}, "notes_on_the_results": {"notes": ["The remaining notes are on the crystal's structure and ground state.", "Its volume ends 8% smaller than in the measured structure from which it began. The calculation leaves out thermal and zero-point expansion."], "on_the_method": {"known_error": "We have no test on crystals of molecules or on bands as narrow as its electrons' and holes', whose masses depend strongly on the functional, and whose real carriers often hop as small polarons."}}, "run_times": {"this_property": ["r²SCAN+rVV10 single point with band energies, 6 runs (50 atoms, 24 k-points): from 7 s (bands at 1 k-point) to 63 s (bands at 132 k-points) on 16 vCPUs, summing to 3.1 min.", "BoltzTraP2, band interpolation and Boltzmann transport (50 atoms, 4 bands, 459 irreducible k-points): 5 s on 4 vCPUs (AMD EPYC).", "Together these used 50 vCPU-minutes."]}}